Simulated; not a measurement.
{"formula": "CsEuFeO3", "space_group": "Cmcm", "property": "plasma frequency and Fermi velocity", "method": {"name": "r²SCAN+U (U = 2.5 eV on Fe)", "program": "The DFT code and BoltzTraP2 26.3.1", "known_error": "In our tests on 28 metals, its plasma frequencies missed the measured ones by 13% in the median and were mostly too high, most of all in the magnets Fe and FeSn, at 1.7 and 2.6 times the measured."}, "notes": ["BoltzTraP2 interpolated the bands from 1050 irreducible k-points. The sums over the Fermi surface are at 300 K, without spin–orbit coupling. The plasma frequency is Drude's, unscreened. All electrons are taken to have one mean free path λ, which isn't calculated. Correlations that make electrons heavier are left out.", "These figures depend on the U, and this method can leave a real Mott insulator metallic.", "These are the figures of the magnetic order that is given, and can change much with that order.", "The remaining notes are on the crystal's structure and ground state.", "r²SCAN can make the volume of a compound of divalent Eu 5% too small.", "r²SCAN+U can choose the wrong magnetic order, or give one to a crystal that really has none."], "caution": "Some of these results are doubtful; see the notes after them.", "structure": {"cell": {"a": 3.611, "b": 13.339, "c": 9.825}, "sites": [["Cs", "4c", 0, 0.2591, 0.25], ["Eu", "4a", 0, 0, 0], ["Fe", "4c", 0, 0.5299, 0.25], ["O", "4c", 0, 0.9614, 0.25], ["O", "8f", 0, 0.3987, 0.5854]], "relaxed_in": "r²SCAN+U (U = 2.5 eV on Fe)", "starting_structure": "a calculated one from the Open Quantum Materials Database"}, "values": {"plasma_frequency_eV": 0.96, "rms_fermi_velocity_1e5_m_per_s": 1.2, "resistivity_times_mean_free_path_1e-16_ohm_m2": 80.9, "lowest_plasma_frequency_eV": 0.06, "highest_plasma_frequency_eV": 1.3, "resistivity_times_mean_free_path_along_best_axis_1e-16_ohm_m2": 51.4, "resistivity_times_mean_free_path_along_worst_axis_1e-16_ohm_m2": null, "spin_polarisation_of_current_percent": 100}, "ground_state": {"method": "r²SCAN+U", "program": "dft", "energy_above_hull_meV_per_atom": 116, "magnetic_order": "ferrimagnetic", "kind_of_order_is_decided_in_this_method": false}, "notes_on_the_results": {"notes": ["The plasma frequency is 1.30 eV along c, 1.02 along a and 0.06 along b, with a root mean square of 0.96.", "The resistivity times λ is 51.4 × 10⁻¹⁶ Ω m² along a, 56.8 along c and 31000 along b, with a harmonic mean of 80.9. A product of over 999 isn't given as a value, since it is only rough, and the k-mesh's noise can make it far too low.", "The mean plasma frequency is 0.96 eV for the majority spin and 0.00 eV for the minority spin, which add in squares. In these sums the two spins have 0.48 and 0.00 states per eV and atom. With one relaxation time, the current's spin polarisation is 100%, in favour of the majority spin.", "A plasma frequency under 0.2 eV may be mostly the k-mesh's noise.", "r²SCAN+U puts europium's filled 4f states too high, so the real crystal may be a semiconductor, with no Fermi surface.", "The remaining notes are on the crystal's structure and ground state.", "Started from a learned potential's guess instead, DFT relaxes the crystal into another form, with space group Cmcm and 19.27 Å³ per atom, which is 16 meV per atom lower.", "Another structure of this formula, one from OQMD in space group Cmcm too, with much the same sites but 2% smaller in volume, lies 16 meV per atom below the crystal.", "The magnetic order is undecided, since the lowest states are too close to rank with confidence.", "r²SCAN puts europium's filled 4f states too high, which often closes a gap, and then makes its magnetic order unreliable. In that functional the crystal's electrons nearly fill whole bands, so the real one may well be a semiconductor."]}, "run_times": {"this_property": ["r²SCAN+U single point with band energies, 8 runs (12 atoms, 432 k-points, spin-polarised): from 40 s (bands at 88 k-points) to 95 s (bands at 525 k-points) on 16 vCPUs (Intel Xeon), summing to 8.0 min.", "BoltzTraP2, band interpolation and Boltzmann transport, 4 runs (12 atoms, 12 bands): from 3 s (88 irreducible k-points) to 10 s (1,050 irreducible k-points) on 4 vCPUs (Intel Xeon), summing to 21 s.", "Together these used 2.1 vCPU-hours."]}}